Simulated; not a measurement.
{"formula": "Zr3Pd2In", "space_group": "P4/mmm", "property": "orbital make-up of the electronic states", "method": {"name": "r²SCAN, with Löwdin's projections of the states", "program": "our DFT code", "known_error": "In our tests on 61 crystals, our DFT code and VASP agreed within 0.05 eV on a centre and 1 point on a share nine times in ten, but another choice of orbitals often changes a share by 10 to 60% of itself, and typically moves a centre by 0.1 eV, or by 0.3 for an early metal's d and 0.7 for a metal's p."}, "notes": ["Our DFT code projects the states on free atoms' orbitals, made orthogonal by Löwdin's method, and our own script averages over energy, so counts and shares are approximate.", "A shell's centre is the mean energy of the middle 80% of its filled states, over all its element's atoms, and its marks are the means around their 10% and 90% points. Its count includes its share of the bonds, so a formally empty shell has one too.", "Energies are from the Fermi level, and states are counted down to −12 eV, or −17 for Zr 4d, In 5s and In 5p. A shell may have gaps between its marks, so its centre is a mean and needn't be a level. Weight in a distant band can pull a mark far out, and the centre too.", "Densities of states are of both spins, and are converged to about 5%, except beside narrow peaks and in dips. Those at the Fermi level are averaged over about 0.1 eV, so beside a steep edge they take in its tail.", "The rest of the states lies in shells that aren't named, such as most elements' outer s, or in no orbital, as between the atoms. Most metals' empty p shells aren't projected on, so their neighbours' counts and shares take in part of that weight.", "These states are calculated without spin–orbit coupling, which would split In 5p."], "values": {"filled_shells": {"Zr 4d": {"electrons_per_atom": 3.0, "centre_eV": -2.06, "lower_mark_eV": -4.8, "upper_mark_eV": -0.3}, "Pd 4d": {"electrons_per_atom": 9.2, "centre_eV": -3.84, "lower_mark_eV": -4.8, "upper_mark_eV": -2.4}, "In 5s": {"electrons_per_atom": 1.1, "centre_eV": -6.01, "lower_mark_eV": -8.2, "upper_mark_eV": -2.9}, "In 5p": {"electrons_per_atom": 2.3, "centre_eV": -2.66, "lower_mark_eV": -6.3, "upper_mark_eV": -0.8}}, "states_at_the_fermi_level_per_eV_per_atom": 0.79, "mean_states_per_eV_per_atom_in_ranges_from_the_fermi_level": {"−1.5 to 0 eV": 0.73, "−0.3 to 0 eV": 0.81, "0 to 0.3 eV": 0.87, "0 to 1.5 eV": 0.88}, "shares_at_the_fermi_level_percent": {"Zr 4d": 75, "Pd 4d": 13, "In 5p": 4, "the rest": 9}, "states_at_the_fermi_level_per_eV_per_atom_of_its_element": {"Zr 4d": 1.17, "Pd 4d": 0.3, "In 5s": 0.021, "In 5p": 0.17}}, "structure": {"cell": {"a": 3.202, "c": 11.552}, "sites": [["Zr", "1a", 0, 0, 0], ["Zr", "2g", 0, 0, 0.3115], ["Pd", "2h", 0.5, 0.5, 0.1457], ["In", "1d", 0.5, 0.5, 0.5]], "relaxed_in": "r²SCAN", "starting_structure": "a calculated one from the Alexandria database"}, "ground_state": {"method": "r²SCAN", "program": "our DFT code", "energy_above_hull_meV_per_atom": 91, "magnetic_order": "none"}, "notes_on_the_results": {"notes": ["Within 1.5 eV of the Fermi level the density of states, per eV and atom and averaged over about 0.1 eV, is highest (1.29) at +1.00 eV. It stays above half of that from −0.83 to +1.18 eV. Within 1.5 eV of the Fermi level it is lowest (0.47) at −1.25 eV."]}, "run_times": {"this_property": ["Our DFT code, r²SCAN single point with density of states (6 atoms, 363 k-points, 2,400-point k-mesh for the density of states): 39 s on 4 vCPUs (AMD EPYC)."]}}